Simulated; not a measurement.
{"formula": "TiO2", "space_group": "Pbcn", "property": "point defect", "of": {"defect": "Si on Ti's site"}, "method": {"name": "r²SCAN supercell at one k-point, searched from several starting structures in PBEsol, corrected for its size, and set against HSE06's band edges", "program": "VASP 6.6.1, with our DFT code for the band edges and the permittivity, and pydefect 0.10.1 for the correction", "known_error": "This sort of defect wasn't checked systematically, but donors' levels deeper than 0.1 eV were 0.4 eV from measured ones on average, and anion vacancies' 0.6 eV, and localised holes were up to 0.8 eV too deep; formation energies were 0.5 eV off for Schottky and Frenkel pairs, nearly all in halides, and a like calculation of neutral oxygen vacancies was 0.8 eV off."}, "notes": ["Charges from +2 to −2 were calculated, in a supercell of 96 atoms whose images lie 10.6 Å apart. There, at one mean-value k-point, away from Γ, VASP relaxed 16 defect structures with PBEsol, and then, with r²SCAN, the best at each charge that the defect held. A relaxation stops, often at its first step in the second functional, once it is predicted to gain under 4 meV more in the first or 8 meV in the second, and that gain is counted. One that runs out of steps may have up to 50 meV left. The size correction (after Kumagai and Oba) uses a static permittivity of 31 to 88 by axis.", "The remaining notes are on the crystal's structure and ground state.", "A real form can lie above another if it is made at high pressure or temperature. DFT can also misrank two forms, as r²SCAN puts rutile above anatase, and hcp Co above bcc.", "In a wide-gap oxide of Ti, V, Nb, Ta, Mo or W, the gap in r²SCAN is typically 0 to 15% below the measured edge of absorption, by our tests."], "caution": "Some of these results are doubtful; see the notes after them.", "structure": {"cell": {"a": 4.545, "b": 5.513, "c": 4.894}, "sites": [["Ti", "4c", 0, 0.1757, 0.25], ["O", "8d", 0.2289, 0.1182, 0.5808]], "relaxed_in": "r²SCAN", "starting_structure": "a measured one from the Crystallography Open Database"}, "values": {"host_band_gap_eV": 4.19, "stable_charges": [2, 1, 0], "transition_levels": [{"charges": "+2/+1", "above_valence_band_eV": null, "below_conduction_band_eV": null}, {"charges": "+1/0", "above_valence_band_eV": 0.76, "below_conduction_band_eV": 3.43, "kind": "hole localised at the defect"}], "formation_energy_with_fermi_level_at_valence_band_top_eV": {"+2": -0.13, "+1": 0.28, "0": 1.04}, "formation_energy_with_fermi_level_in_mid_gap_eV": 1.04, "growth_for_these_energies": {"favours_the_defect": "most", "chemical_potentials_from_elements_at_0_K_eV": {"Si": -1.26, "Ti": -2.15}, "in_equilibrium_with": ["solid SiO₂ from the Materials Project"]}, "unpaired_electrons": {"+2": 0, "+1": 1, "0": 0}, "capture_of_a_carrier": {"charge_before": 1, "captures": "electron", "zero_phonon_line_eV": 3.43, "relaxation_energy_eV": 1.01, "mean_phonon_energy_meV": 60, "huang_rhys_factor": 16.8, "classical_barrier_to_nonradiative_capture_eV": 1.44, "emission_peak_if_radiative_eV": 2.42, "emission_width_at_300_K_eV": 0.64}}, "ground_state": {"method": "r²SCAN", "program": "our DFT code", "energy_above_hull_meV_per_atom": 8, "magnetic_order": "none"}, "notes_on_the_results": {"notes": ["Aligned by the mean electrostatic potential, HSE06's valence-band top lies 0.61 eV below r²SCAN's, and its conduction-band bottom 0.56 eV above r²SCAN's, whose gap is 3.02 eV with the supercell's settings. Unless it is said below, a deep level stays put while those edges move, so its depth changes by that edge's shift.", "The level (+2/+1) isn't settled, since if the localised hole comes out too deep, it comes out too near the valence band. The crossing (+2/0) doesn't depend on that, and lies 0.58 eV above the valence-band top. At the level (+1/0) the hole is localised on a single O (one with 1 Si and 2 Ti neighbours). Its energy is taken from the orbital that it empties, in the distorted cell with that orbital filled, since r²SCAN would spread it out, and moves with the valence-band top from r²SCAN to HSE06.", "At a charge of 0, it has 6 O at 1.79 to 1.88 Å, where Ti had 6 O at 1.87 to 2.10 Å. At a charge of +2, it has 6 O at 1.69 to 2.07 Å, where Ti had 6 O at 1.87 to 2.10 Å, and lies 0.3 Å off the site, and one O atom has moved 0.8 Å off its site, and two O have formed a bond of 1.55 Å. At a charge of +1 the defect has the localised hole. 72% of its orbital is on one O. The O's bond to Si, of 1.81 Å, hardly changes, and its 2 bonds to Ti, of 1.94 to 2.13 Å, lengthen by between 0.15 and 0.28 Å.", "At a charge of +1 the defect can capture an electron from the conduction-band bottom, which frees 3.43 eV. The atoms then move, by 2.0 amu^½ Å in mass-weighted distance, and give 1.01 eV to phonons, so the emission peaks at 2.42 eV. Of that relaxation, 0.24 eV is the correction for the cell's size, mostly for the ions' polarisation beyond it. The motion and its forces are only those within the cell. By the forces that set off that motion, the phonons' mean energy is 60 meV, and so the Huang–Rhys factor is 17. That makes the band 0.58 eV wide at half its height in the cold, and 0.64 eV at 300 K. The two states' parabolas cross 1.4 eV up, which is the classical barrier to capture without light. Any error in HSE06's gap passes into these energies. Stiff modes rule the phonons' mean energy, so the Huang–Rhys factor is a lower bound. The electron is taken from its band's edge, though by this method it first traps itself in this crystal, by 0.24 eV, which would lower the zero-phonon line by as much. In our tests in GaN, this method's emission peaks were 0.15 to 0.9 eV too low.", "These further numbers aren't settled. A state at a charge of −1 isn't counted, since a carrier is too loosely held for this method to be trusted on its energy. If it is counted, then by r²SCAN's own states, at +2, 0 and −1, without the trapped one, (0/−1) lies 0.05 eV below the conduction-band bottom. A carrier in a wide orbital is counted from its band edge there, and moves with it from r²SCAN to HSE06. The energy of so spread an electron depends on the cell. At its one k-point, the perfect crystal's lowest empty level lies 0.04 eV above the conduction-band bottom.", "By this method a hole also traps itself in the perfect crystal, by 0.31 eV, so no more than the rest of its depth binds it to the defect.", "These numbers aren't settled, and are only for information. Counted from the valence-band top, the runs put the level (+2/+1) at 0.41 eV.", "O₂ is taken as no richer than at 1000 K and 1 bar, and all else is at 0 K. With the Fermi level less than 0.06 eV above the valence-band top its energy is below zero, so it would form until it had pushed the Fermi level back.", "The charge +1 is stable by only 0.18 eV, which is within this method's error, so it may not be stable at all. An electron that might trap itself beside it wasn't sought. This Si has no valence electron left to give once the defect's charge is 0, so at +2 the further holes are on the host's atoms. Only the nearest neighbours are listed, so longer bonds may be left out. In such a compound of Ti, HSE06's gap may be too wide as well as too narrow, and the levels' depths err with it. The edges' error also passes into the formation energies of charged states, and of those with a shallow or localised carrier.", "The remaining notes are on the crystal's structure and ground state.", "The crystal lies 8 meV per atom above another structure of this formula, a measured one (COD 7206075) in space group I4_1/amd."]}, "run_times": {"this_property": ["Our DFT code, r²SCAN single point (12 atoms, 72 k-points): 7 s on 4 vCPUs (AMD EPYC).", "Our DFT code, HSE06 single point with band energies (12 atoms, 54 k-points, bands at 4 k-points): 35 s on 16 vCPUs (AMD EPYC).", "Our DFT code, r²SCAN single point with band energies (12 atoms, 192 k-points, bands at 4 k-points): 8 s on 4 vCPUs (AMD EPYC).", "Our DFT code, r²SCAN DFPT Γ-point phonons, permittivity and Born charges with their ground state (12 atoms, 72 k-points, further k-points of its own for the field's response): 19 s on 16 vCPUs (AMD EPYC).", "pydefect, finite-size charge corrections, 21 runs: 2 to 6 s each on 4 vCPUs (AMD EPYC), summing to 58 s.", "Its runs, timed or not, include those on the perfect crystal, and any on an element, but not those behind its hull of competing phases."]}}